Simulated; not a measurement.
{"formula": "BaYCo4O7", "space_group": "Cmc2_1", "property": "Bader charges", "method": {"name": "r²SCAN+U (U = 2.3 eV on Co), with Bader's analysis of the density", "program": "our DFT code", "known_error": "In our tests on over 100 crystals, our DFT code's and VASP's mean charges of an element differed by 0.01 e in the median, and by about 0.3 e at most, in perchlorates, where our DFT code's match a calculation with all the electrons."}, "notes": ["Sites are numbered by element in the order of the structure's list, and are given only where an element's atoms differ by 0.05 e or more.", "A Bader charge is not an oxidation state: in a salt it's usually smaller, and in an alloy it also counts how the atoms share the space.", "Our own script averages the atoms' charges, and gives any maximum of the density on a bond between two like atoms of a non-metal or metalloid to those atoms.", "The remaining notes are on the crystal's structure and ground state.", "In our tests on oxides, the gap in r²SCAN with a U missed measured ones by 0.5 eV on average, and was about as often too wide as too narrow.", "r²SCAN+U can choose the wrong magnetic order, or give one to a crystal that really has none.", "With a U, an order of the d orbitals can distort a crystal far more than it really does."], "structure": {"cell": {"a": 6.335, "b": 10.946, "c": 10.29}, "sites": [["Ba", "4a", 0, 0.1832, 0], ["Y", "4a", 0, 0.1534, 0.3687], ["Co", "4a", 0, 0.3411, 0.6764], ["Co", "4a", 0, 0.4985, 0.4387], ["Co", "8b", 0.2457, 0.098, 0.6917], ["O", "4a", 0, 0.0327, 0.7811], ["O", "4a", 0, 0.3354, 0.4851], ["O", "4a", 0, 0.4923, 0.2555], ["O", "8b", 0.2299, 0.4118, 0.0014], ["O", "8b", 0.2351, 0.2286, 0.2298]], "relaxed_in": "r²SCAN+U (U = 2.3 eV on Co)", "starting_structure": "a measured one from the Crystallography Open Database"}, "values": {"mean_charges_e": {"Ba": 1.6, "Y": 2.25, "Co": 1.36, "O": -1.33}, "charges_of_unlike_sites_e": {"Co1": 1.29, "Co2": 1.57, "Co3": 1.29, "O1": -1.37, "O2": -1.3, "O3": -1.27, "O4": -1.32, "O5": -1.36}, "mean_basin_volumes_Å3": {"Ba": 24.9, "Y": 12.4, "Co": 10.6, "O": 14.1}}, "ground_state": {"method": "r²SCAN+U", "program": "our DFT code", "energy_above_hull_meV_per_atom": 7, "magnetic_order": "antiferromagnetic"}, "notes_on_the_results": {"notes": ["The remaining notes are on the crystal's structure and ground state.", "The crystal's relaxation began in space group P6_3mc with 26 atoms in the primitive cell, and didn't keep that symmetry."]}, "run_times": {"this_property": ["Our DFT code, r²SCAN+U single point with Bader charges (52 atoms, 54 k-points, spin-polarised): 2.8 min on 16 vCPUs (AMD EPYC)."]}}